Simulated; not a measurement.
{"formula": "Sr2PtSn3", "space_group": "Cm", "property": "relaxed structure and formation energy", "method": {"name": "r²SCAN", "program": "dft", "known_error": "On alloys and other crystals with few anions or none in our tests, it missed measured formation enthalpies by 0.05 eV per atom and volumes by 1.5% on average. Its competing phases and elements may have used any of our builds. Put on one zero, their energies agreed within 0.13 meV per atom in nine of ten, but about one magnetic run in fifty ended in another state."}, "notes": ["A learned potential took the relaxation's first steps, and DFT finished it. No distortion of lower symmetry was looked for, except any that an order of spins or orbitals brings, so the crystal may be unstable against one.", "The values with spin–orbit coupling rest on a further run, with no atom moved. All the others leave it out.", "The hull is built from a list of measured and predicted phases of these elements, in the same method. Most of those were relaxed by a learned potential and then loosely by DFT, which in a few left the potential's cell as it was.", "In our tests the cohesive energies of 22 transition metals missed by 0.4 eV per atom on average, and a compound carries its elements' errors in proportion.", "The states at the Fermi level are averaged over about 0.1 eV.", "A label such as Sr1 counts that element's sites, in the structure's order.", "The formation energy is relative to fcc Sr (ferromagnetic in r²SCAN, unlike the real metal; the moments lower that metal by about 8 meV per Sr atom), fcc Pt and grey Sn.", "Our list of phases has no other structure of this formula, so none was compared.", "r²SCAN puts grey tin, the reference for Sn, about 0.1 eV per atom too far below white tin, the metal (against the real difference in Mehl et al., arXiv:2010.07168). So a metal's formation energy can be about 0.1 eV too high for each Sn atom, as our fit to measured intermetallics also finds, with a wide scatter. That changes its energy above the hull only where elemental Sn is a competing phase."], "values": {"formation_energy_eV_per_atom": -0.73, "energy_above_hull_meV_per_atom": 72, "cohesive_energy_eV_per_atom": 3.91, "band_gap_eV": 0.0, "states_at_fermi_level_per_eV_per_atom": 0.3, "unenhanced_sommerfeld_coefficient_mJ_per_K2_per_mol_of_atoms": 0.71, "density_g_per_cm3": 7.32, "volume_Å3_per_atom": 27.45, "magnetic_order": "none", "formation_energy_with_spin_orbit_eV_per_atom": -0.721, "band_gap_with_spin_orbit_eV": 0.0, "states_at_fermi_level_with_spin_orbit_per_eV_per_atom": 0.3, "dimensions_of_bonding": 3, "is_polar": true, "nearest_neighbours_Å": {"Pt–Sn": 2.68, "Sr–Pt": 3.26, "Sr–Sn": 3.33}, "neighbours": {"Sr1": "9 Sn at 3.33 to 3.76 Å, 3 Pt (1 at 3.48 and 2 at 3.71 Å) and 4 Sr (2 at 4.05, 1 at 4.11 and 1 at 4.15 Å)", "Sr2": "3 Pt (1 at 3.26 and 2 at 3.49 Å), 9 Sn at 3.39 to 4.02 Å and 4 Sr (2 at 4.05, 1 at 4.11 and 1 at 4.15 Å)", "Pt": "4 Sn (1 at 2.68, 2 at 2.74 and 1 at 2.80 Å) and 6 Sr at 3.26 to 3.71 Å", "Sn1": "1 Pt at 2.80 Å, 3 Sn (2 at 3.03 and 1 at 3.13 Å) and 6 Sr at 3.39 to 3.76 Å", "Sn2": "1 Pt at 2.68 Å, 3 Sn (2 at 3.03 and 1 at 3.14 Å) and 5 Sr (2 at 3.33, 2 at 3.46 and 1 at 3.47 Å) [1 more Sr at 4.02 Å]", "Sn3": "2 Pt at 2.74 Å (128° apart), 2 Sn at 3.13 and 3.14 Å and 6 Sr (3 at 3.44, 1 at 3.50 and 2 at 3.69 Å)"}, "lowest_mixture_of_other_formulas": [{"formula": "SrPtSn2", "space_group": "Cmcm", "share_of_atoms": 0.667, "formation_energy_eV_per_atom": -0.806, "structure_is_by_analogy": true}, {"formula": "SrSn", "space_group": "Cmcm", "share_of_atoms": 0.333, "formation_energy_eV_per_atom": -0.795, "structure_is_from": "the Materials Project"}], "energy_above_that_mixture_meV_per_atom": 72}, "structure": {"cell": {"a": 11.385, "b": 4.938, "c": 8.037, "beta": 133.19}, "sites": [["Sr", "2a", 0, 0, 0], ["Sr", "2a", 0.1136, 0, 0.6075], ["Pt", "2a", 0.3747, 0, 0.5584], ["Sn", "2a", 0.3846, 0, 0.2201], ["Sn", "2a", 0.6794, 0, 0.9657], ["Sn", "2a", 0.7317, 0, 0.4035]], "relaxed_in": "r²SCAN", "before_relaxation": {"source": "a calculated one from the Alexandria database", "space_group": "Cm", "cell": {"a": 11.482, "b": 4.946, "c": 8.028, "beta": 132.66}, "sites": [["Sr", "2a", 0, 0, 0], ["Sr", "2a", 0.1154, 0, 0.6089], ["Pt", "2a", 0.375, 0, 0.562], ["Sn", "2a", 0.3854, 0, 0.2218], ["Sn", "2a", 0.6798, 0, 0.9626], ["Sn", "2a", 0.7341, 0, 0.4065]]}}, "notes_on_the_results": {"notes": ["No moments survive from a start with parallel spins."]}, "run_times": {"relaxation_and_ground_state": ["The learned potential PET-MAD, first guess at the structure, which DFT may not use (6 atoms): 15 s on 4 vCPUs (AMD EPYC).", "r²SCAN single point, 4 runs (6 atoms): from 16 s (180 k-points, light settings) to 49 s (560 k-points) on 4 vCPUs, summing to 1.8 min.", "r²SCAN relaxation (6 atoms, 256 k-points, 9 steps): 21 s on 16 vCPUs (AMD EPYC).", "r²SCAN single point with band energies (6 atoms, 288 k-points, bands at 368 k-points): 28 s on 16 vCPUs (AMD EPYC).", "r²SCAN single point with density of states (6 atoms, 135 k-points, 1,080-point k-mesh for the density of states): 9 s on 16 vCPUs (AMD EPYC).", "r²SCAN+SOC single point with density of states (6 atoms, 135 k-points, 1,080-point k-mesh for the density of states): 40 s on 16 vCPUs (AMD EPYC).", "Together these used 34 vCPU-minutes."]}}